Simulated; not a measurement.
{"series": "on bare anatase TiO₂(101): a precursor of Al dissociates at its bond to Me", "what_changes": "the rest of the precursor", "about": "These values are gathered from the members' own records, and the series may have further members that aren't given here. A pair of members is compared in the methods that have both. The methods disagree on it if two put it in opposite orders, each by more than any stated margin, and it's otherwise too close to tell if one is within that margin. Signs are counted likewise. A percentage is null where the mean size is within the margin. Agreement between methods doesn't show that they're right.", "quantities": [{"quantity": "the barrier from the lowest earlier minimum on the surface to the saddle, in eV", "methods_and_checks": ["Plane-wave PAW DFT on slabs in VASP 6.6.1, with no zero-point terms. A learned potential proposed the structures, r²SCAN+rVV10 converged them, and any other method is a single point on those. This sort of step missed our check against measurements. Against 2 measured activation energies of water's and methanol's sticking on Si(001), with zero-point terms added, r²SCAN+rVV10 was off by 0.45 eV on average (123% of their mean size), and too low in each. On the same structures the error was 0.27 eV (74%) in HSE06-D3(BJ), 0.33 eV (92%) in rev-vdW-DF2, 0.15 eV (40%) in RPBE. An apparent activation energy of sticking is only a rough measure of the saddle's energy from the gas. No precursor was checked. These checks, and any counts of repeated searches, are from calculations in our DFT code, another code. On our DFT code's structures for 81 cases, VASP's barriers and energies differed from that code's by a mean 0.016 eV in r²SCAN+rVV10 (1.4% of their mean size), by 0.009 eV or less in HSE06-D3(BJ) and RPBE (under 1%), and by 0.031 eV in rev-vdW-DF2 (3%). In the 38 quickest of 64 cases that were repeated whole, r²SCAN+rVV10's values differed by a median 0.013 eV (1%). But three of those searches ended with another path or site, and had values up to fourfold, or 1.5 eV, apart. RPBE has no dispersion term, so can put a state that dispersion binds, as it does a large adsorbed molecule, far too high. The methods' agreement is therefore also counted without it."], "members": [{"member": "AlMe₂(OiPr) monomer", "note": "Its own record lists a doubt. DFT also found a path with no barrier, whose end or products lie higher.", "r²SCAN+rVV10": 0.81, "HSE06-D3(BJ)": 0.79, "rev-vdW-DF2": 0.81, "RPBE": 0.84}, {"member": "AlMe₃ monomer", "r²SCAN+rVV10": 0.36, "HSE06-D3(BJ)": 0.28, "rev-vdW-DF2": 0.34, "RPBE": 0.41}], "agreement": {"margin": 0.03, "all methods but RPBE": {"on_each_member's_sign": {"agree": 2, "disagree": 0}, "on_each_pair's_order": {"agree": 1, "disagree": 0}}, "all methods": {"on_each_member's_sign": {"agree": 2, "disagree": 0}, "on_each_pair's_order": {"agree": 1, "disagree": 0}}, "HSE06-D3(BJ) against r²SCAN+rVV10": {"on_each_member's_sign": {"agree": 2, "disagree": 0}, "on_each_pair's_order": {"agree": 1, "disagree": 0}, "mean_difference": -0.05, "mean_absolute_difference_as_percent_of_the_mean_size": 8.5, "mean_absolute_difference_in_changes_between_members_as_percent_of_their_mean_size": 13.3}, "rev-vdW-DF2 against r²SCAN+rVV10": {"on_each_member's_sign": {"agree": 2, "disagree": 0}, "on_each_pair's_order": {"agree": 1, "disagree": 0}, "mean_difference": -0.01, "mean_absolute_difference_as_percent_of_the_mean_size": 1.7, "mean_absolute_difference_in_changes_between_members_as_percent_of_their_mean_size": 4.4}, "RPBE against r²SCAN+rVV10": {"on_each_member's_sign": {"agree": 2, "disagree": 0}, "on_each_pair's_order": {"agree": 1, "disagree": 0}, "mean_difference": 0.04, "mean_absolute_difference_as_percent_of_the_mean_size": 6.8, "mean_absolute_difference_in_changes_between_members_as_percent_of_their_mean_size": 4.4}}}, {"quantity": "the largest rise on the whole way from the reactants to the products, any desorption included, in eV", "methods_and_checks": ["Plane-wave PAW DFT on slabs in VASP 6.6.1, with no zero-point terms. A learned potential proposed the structures, r²SCAN+rVV10 converged them, and any other method is a single point on those. This sort of step missed our check against measurements. Against 2 measured activation energies of water's and methanol's sticking on Si(001), with zero-point terms added, r²SCAN+rVV10 was off by 0.45 eV on average (123% of their mean size), and too low in each. On the same structures the error was 0.27 eV (74%) in HSE06-D3(BJ), 0.33 eV (92%) in rev-vdW-DF2, 0.15 eV (40%) in RPBE. An apparent activation energy of sticking is only a rough measure of the saddle's energy from the gas. No precursor was checked. These checks, and any counts of repeated searches, are from calculations in our DFT code, another code. On our DFT code's structures for 81 cases, VASP's barriers and energies differed from that code's by a mean 0.016 eV in r²SCAN+rVV10 (1.4% of their mean size), by 0.009 eV or less in HSE06-D3(BJ) and RPBE (under 1%), and by 0.031 eV in rev-vdW-DF2 (3%). In the 38 quickest of 64 cases that were repeated whole, r²SCAN+rVV10's values differed by a median 0.013 eV (1%). But three of those searches ended with another path or site, and had values up to fourfold, or 1.5 eV, apart. RPBE has no dispersion term, so can put a state that dispersion binds, as it does a large adsorbed molecule, far too high. The methods' agreement is therefore also counted without it."], "members": [{"member": "AlMe₂(OiPr) monomer", "note": "Its own record lists a doubt. DFT also found a path with no barrier, whose end or products lie higher.", "r²SCAN+rVV10": 0.81, "HSE06-D3(BJ)": 0.79, "rev-vdW-DF2": 0.81, "RPBE": 0.84}, {"member": "AlMe₃ monomer", "r²SCAN+rVV10": 0.36, "HSE06-D3(BJ)": 0.28, "rev-vdW-DF2": 0.34, "RPBE": 0.41}], "agreement": {"margin": 0.03, "all methods but RPBE": {"on_each_member's_sign": {"agree": 2, "disagree": 0}, "on_each_pair's_order": {"agree": 1, "disagree": 0}}, "all methods": {"on_each_member's_sign": {"agree": 2, "disagree": 0}, "on_each_pair's_order": {"agree": 1, "disagree": 0}}, "HSE06-D3(BJ) against r²SCAN+rVV10": {"on_each_member's_sign": {"agree": 2, "disagree": 0}, "on_each_pair's_order": {"agree": 1, "disagree": 0}, "mean_difference": -0.05, "mean_absolute_difference_as_percent_of_the_mean_size": 8.5, "mean_absolute_difference_in_changes_between_members_as_percent_of_their_mean_size": 13.3}, "rev-vdW-DF2 against r²SCAN+rVV10": {"on_each_member's_sign": {"agree": 2, "disagree": 0}, "on_each_pair's_order": {"agree": 1, "disagree": 0}, "mean_difference": -0.01, "mean_absolute_difference_as_percent_of_the_mean_size": 1.7, "mean_absolute_difference_in_changes_between_members_as_percent_of_their_mean_size": 4.4}, "RPBE against r²SCAN+rVV10": {"on_each_member's_sign": {"agree": 2, "disagree": 0}, "on_each_pair's_order": {"agree": 1, "disagree": 0}, "mean_difference": 0.04, "mean_absolute_difference_as_percent_of_the_mean_size": 6.8, "mean_absolute_difference_in_changes_between_members_as_percent_of_their_mean_size": 4.4}}}, {"quantity": "the saddle's energy from the gas, in eV", "methods_and_checks": ["Plane-wave PAW DFT on slabs in VASP 6.6.1, with no zero-point terms. A learned potential proposed the structures, r²SCAN+rVV10 converged them, and any other method is a single point on those. This sort of step missed our check against measurements. Against 2 measured activation energies of water's and methanol's sticking on Si(001), with zero-point terms added, r²SCAN+rVV10 was off by 0.45 eV on average (123% of their mean size), and too low in each. On the same structures the error was 0.27 eV (74%) in HSE06-D3(BJ), 0.33 eV (92%) in rev-vdW-DF2, 0.15 eV (40%) in RPBE. An apparent activation energy of sticking is only a rough measure of the saddle's energy from the gas. No precursor was checked. These checks, and any counts of repeated searches, are from calculations in our DFT code, another code. On our DFT code's structures for 81 cases, VASP's barriers and energies differed from that code's by a mean 0.016 eV in r²SCAN+rVV10 (1.4% of their mean size), by 0.009 eV or less in HSE06-D3(BJ) and RPBE (under 1%), and by 0.031 eV in rev-vdW-DF2 (3%). In the 38 quickest of 64 cases that were repeated whole, r²SCAN+rVV10's values differed by a median 0.013 eV (1%). But three of those searches ended with another path or site, and had values up to fourfold, or 1.5 eV, apart. RPBE has no dispersion term, so can put a state that dispersion binds, as it does a large adsorbed molecule, far too high. The methods' agreement is therefore also counted without it."], "members": [{"member": "AlMe₂(OiPr) monomer", "note": "Its own record lists a doubt. DFT also found a path with no barrier, whose end or products lie higher.", "r²SCAN+rVV10": -1.9, "HSE06-D3(BJ)": -1.94, "rev-vdW-DF2": -1.53, "RPBE": 0.09}, {"member": "AlMe₃ monomer", "r²SCAN+rVV10": -1.31, "HSE06-D3(BJ)": -1.49, "rev-vdW-DF2": -1.08, "RPBE": 0.02}], "agreement": {"margin": 0.03, "all methods but RPBE": {"on_each_member's_sign": {"agree": 2, "disagree": 0}, "on_each_pair's_order": {"agree": 1, "disagree": 0}}, "all methods": {"on_each_member's_sign": {"agree": 0, "disagree": 1, "too_close_to_tell": 1}, "on_each_pair's_order": {"agree": 0, "disagree": 1}}, "HSE06-D3(BJ) against r²SCAN+rVV10": {"on_each_member's_sign": {"agree": 2, "disagree": 0}, "on_each_pair's_order": {"agree": 1, "disagree": 0}, "mean_difference": -0.11, "mean_absolute_difference_as_percent_of_the_mean_size": 6.9, "mean_absolute_difference_in_changes_between_members_as_percent_of_their_mean_size": 23.7}, "rev-vdW-DF2 against r²SCAN+rVV10": {"on_each_member's_sign": {"agree": 2, "disagree": 0}, "on_each_pair's_order": {"agree": 1, "disagree": 0}, "mean_difference": 0.3, "mean_absolute_difference_as_percent_of_the_mean_size": 18.7, "mean_absolute_difference_in_changes_between_members_as_percent_of_their_mean_size": 23.7}, "RPBE against r²SCAN+rVV10": {"on_each_member's_sign": {"agree": 0, "disagree": 1, "too_close_to_tell": 1}, "on_each_pair's_order": {"agree": 0, "disagree": 1}, "mean_difference": 1.66, "mean_absolute_difference_as_percent_of_the_mean_size": 103.4, "mean_absolute_difference_in_changes_between_members_as_percent_of_their_mean_size": 111.9}}}, {"quantity": "the adsorption energy, in eV", "methods_and_checks": ["Plane-wave PAW DFT on slabs in VASP 6.6.1, with no zero-point terms. A learned potential proposed the structures, r²SCAN+rVV10 converged them, and any other method is a single point on those. This sort of step missed our check against measurements. Against 2 measured activation energies of water's and methanol's sticking on Si(001), with zero-point terms added, r²SCAN+rVV10 was off by 0.45 eV on average (123% of their mean size), and too low in each. On the same structures the error was 0.27 eV (74%) in HSE06-D3(BJ), 0.33 eV (92%) in rev-vdW-DF2, 0.15 eV (40%) in RPBE. An apparent activation energy of sticking is only a rough measure of the saddle's energy from the gas. No precursor was checked. These checks, and any counts of repeated searches, are from calculations in our DFT code, another code. On our DFT code's structures for 81 cases, VASP's barriers and energies differed from that code's by a mean 0.016 eV in r²SCAN+rVV10 (1.4% of their mean size), by 0.009 eV or less in HSE06-D3(BJ) and RPBE (under 1%), and by 0.031 eV in rev-vdW-DF2 (3%). In the 38 quickest of 64 cases that were repeated whole, r²SCAN+rVV10's values differed by a median 0.013 eV (1%). But three of those searches ended with another path or site, and had values up to fourfold, or 1.5 eV, apart. RPBE has no dispersion term, so can put a state that dispersion binds, as it does a large adsorbed molecule, far too high. The methods' agreement is therefore also counted without it."], "members": [{"member": "AlMe₂(OiPr) monomer", "note": "Its own record lists a doubt.", "r²SCAN+rVV10": -2.7, "HSE06-D3(BJ)": -2.72, "rev-vdW-DF2": -2.34, "RPBE": -0.75}, {"member": "AlMe₃ monomer", "r²SCAN+rVV10": -1.67, "HSE06-D3(BJ)": -1.78, "rev-vdW-DF2": -1.42, "RPBE": -0.39}], "agreement": {"margin": 0.03, "all methods but RPBE": {"on_each_member's_sign": {"agree": 2, "disagree": 0}, "on_each_pair's_order": {"agree": 1, "disagree": 0}}, "all methods": {"on_each_member's_sign": {"agree": 2, "disagree": 0}, "on_each_pair's_order": {"agree": 1, "disagree": 0}}, "HSE06-D3(BJ) against r²SCAN+rVV10": {"on_each_member's_sign": {"agree": 2, "disagree": 0}, "on_each_pair's_order": {"agree": 1, "disagree": 0}, "mean_difference": -0.065, "mean_absolute_difference_as_percent_of_the_mean_size": 3.0, "mean_absolute_difference_in_changes_between_members_as_percent_of_their_mean_size": 8.7}, "rev-vdW-DF2 against r²SCAN+rVV10": {"on_each_member's_sign": {"agree": 2, "disagree": 0}, "on_each_pair's_order": {"agree": 1, "disagree": 0}, "mean_difference": 0.305, "mean_absolute_difference_as_percent_of_the_mean_size": 14.0, "mean_absolute_difference_in_changes_between_members_as_percent_of_their_mean_size": 10.7}, "RPBE against r²SCAN+rVV10": {"on_each_member's_sign": {"agree": 2, "disagree": 0}, "on_each_pair's_order": {"agree": 1, "disagree": 0}, "mean_difference": 1.61, "mean_absolute_difference_as_percent_of_the_mean_size": 73.9, "mean_absolute_difference_in_changes_between_members_as_percent_of_their_mean_size": 65.0}}}, {"quantity": "the reaction energy, in eV", "methods_and_checks": ["Plane-wave PAW DFT on slabs in VASP 6.6.1, with no zero-point terms. A learned potential proposed the structures, r²SCAN+rVV10 converged them, and any other method is a single point on those. This sort of step missed our check against measurements. Against 2 measured activation energies of water's and methanol's sticking on Si(001), with zero-point terms added, r²SCAN+rVV10 was off by 0.45 eV on average (123% of their mean size), and too low in each. On the same structures the error was 0.27 eV (74%) in HSE06-D3(BJ), 0.33 eV (92%) in rev-vdW-DF2, 0.15 eV (40%) in RPBE. An apparent activation energy of sticking is only a rough measure of the saddle's energy from the gas. No precursor was checked. These checks, and any counts of repeated searches, are from calculations in our DFT code, another code. On our DFT code's structures for 81 cases, VASP's barriers and energies differed from that code's by a mean 0.016 eV in r²SCAN+rVV10 (1.4% of their mean size), by 0.009 eV or less in HSE06-D3(BJ) and RPBE (under 1%), and by 0.031 eV in rev-vdW-DF2 (3%). In the 38 quickest of 64 cases that were repeated whole, r²SCAN+rVV10's values differed by a median 0.013 eV (1%). But three of those searches ended with another path or site, and had values up to fourfold, or 1.5 eV, apart. RPBE has no dispersion term, so can put a state that dispersion binds, as it does a large adsorbed molecule, far too high. The methods' agreement is therefore also counted without it."], "members": [{"member": "AlMe₂(OiPr) monomer", "note": "Its own record lists a doubt. In RPBE another of its products lies lower.", "r²SCAN+rVV10": -3.09, "HSE06-D3(BJ)": -3.19, "rev-vdW-DF2": -2.59, "RPBE": -0.72}, {"member": "AlMe₃ monomer", "note": "In RPBE another of its products lies lower.", "r²SCAN+rVV10": -2.02, "HSE06-D3(BJ)": -2.07, "rev-vdW-DF2": -1.64, "RPBE": -0.34}], "agreement": {"margin": 0.03, "all methods but RPBE": {"on_each_member's_sign": {"agree": 2, "disagree": 0}, "on_each_pair's_order": {"agree": 1, "disagree": 0}}, "all methods": {"on_each_member's_sign": {"agree": 2, "disagree": 0}, "on_each_pair's_order": {"agree": 1, "disagree": 0}}, "HSE06-D3(BJ) against r²SCAN+rVV10": {"on_each_member's_sign": {"agree": 2, "disagree": 0}, "on_each_pair's_order": {"agree": 1, "disagree": 0}, "mean_difference": -0.075, "mean_absolute_difference_as_percent_of_the_mean_size": 2.9, "mean_absolute_difference_in_changes_between_members_as_percent_of_their_mean_size": 4.7}, "rev-vdW-DF2 against r²SCAN+rVV10": {"on_each_member's_sign": {"agree": 2, "disagree": 0}, "on_each_pair's_order": {"agree": 1, "disagree": 0}, "mean_difference": 0.44, "mean_absolute_difference_as_percent_of_the_mean_size": 17.2, "mean_absolute_difference_in_changes_between_members_as_percent_of_their_mean_size": 11.2}, "RPBE against r²SCAN+rVV10": {"on_each_member's_sign": {"agree": 2, "disagree": 0}, "on_each_pair's_order": {"agree": 1, "disagree": 0}, "mean_difference": 2.02, "mean_absolute_difference_as_percent_of_the_mean_size": 79.3, "mean_absolute_difference_in_changes_between_members_as_percent_of_their_mean_size": 64.5}}}]}